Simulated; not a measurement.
{"formula": "NaInGe2Cl8", "space_group": "P-1", "property": "orbital make-up of the electronic states", "method": {"name": "r²SCAN+rVV10, with Löwdin's projections of the states", "program": "our DFT code", "known_error": "In our tests on 61 crystals, our DFT code and VASP agreed within 0.05 eV on a centre and 1 point on a share nine times in ten, but another choice of orbitals often changes a share by 10 to 60% of itself, and typically moves a centre by 0.1 eV, or by 0.3 for an early metal's d and 0.7 for a metal's p."}, "notes": ["Our DFT code projects the states on free atoms' orbitals, made orthogonal by Löwdin's method, and our own script averages over energy, so counts and shares are approximate.", "A shell's centre is the mean energy of the middle 80% of its filled states, over all its element's atoms, and its marks are the means around their 10% and 90% points. Its count includes its share of the bonds, so a formally empty shell has one too.", "Energies are from the valence-band top, and states are counted down to −17 eV. A shell may have gaps between its marks, so its centre is a mean and needn't be a level. Weight in a distant band can pull a mark far out, and the centre too.", "The shares of the highest filled and the lowest empty state are means over any states that are degenerate with them. Those within 0.3 eV can differ, since a flatter band nearby can outweigh that state.", "The rest of the states lies in shells that aren't named, such as most elements' outer s, or in no orbital, as between the atoms. Most metals' empty p shells aren't projected on, so their neighbours' counts and shares take in part of that weight.", "These states are calculated without spin–orbit coupling, which would split In 5p.", "The remaining notes are on the crystal's structure and ground state.", "The gap of a halide in r²SCAN+rVV10 is typically 25 to 35% too narrow, by our tests."], "values": {"filled_shells": {"In 5s": {"electrons_per_atom": 0.8, "centre_eV": -6.77, "lower_mark_eV": -15.0, "upper_mark_eV": -4.1}, "In 5p": {"electrons_per_atom": 1.4, "centre_eV": null, "lower_mark_eV": null, "upper_mark_eV": -2.4}, "Ge 4s": {"electrons_per_atom": 1.9, "centre_eV": -5.21, "lower_mark_eV": -9.9, "upper_mark_eV": -0.2}, "Ge 4p": {"electrons_per_atom": 1.6, "centre_eV": null, "lower_mark_eV": null, "upper_mark_eV": -0.7}, "Cl 3p": {"electrons_per_atom": 5.4, "centre_eV": -2.14, "lower_mark_eV": -4.3, "upper_mark_eV": -0.9}}, "shares_within_0.3_eV_of_the_valence_band_top_percent": {"Cl 3p": 63, "Ge 4s": 25, "Ge 4p": 10, "In 5p": 1, "the rest": 2}, "shares_within_0.3_eV_of_the_conduction_band_bottom_percent": {"In 5s": 38, "Cl 3p": 28, "Ge 4p": 21, "Ge 4s": 1, "the rest": 12}, "shares_of_the_highest_filled_state_percent": {"Cl 3p": 64, "Ge 4s": 25, "Ge 4p": 9, "the rest": 1}, "shares_of_the_lowest_empty_state_percent": {"In 5s": 35, "Cl 3p": 26, "Ge 4p": 25, "Ge 4s": 1, "the rest": 13}}, "structure": {"cell": {"a": 5.904, "b": 6.812, "c": 7.87, "alpha": 92.45, "beta": 93.87, "gamma": 92.82}, "sites": [["Na", "1a", 0, 0, 0], ["In", "1b", 0, 0, 0.5], ["Ge", "2i", 0.4806, 0.5741, 0.2529], ["Cl", "2i", 0.2142, 0.1733, 0.2908], ["Cl", "2i", 0.2156, 0.6866, 0.4567], ["Cl", "2i", 0.259, 0.6528, 0.018], ["Cl", "2i", 0.2936, 0.1079, 0.7522]], "relaxed_in": "r²SCAN+rVV10", "starting_structure": "a calculated one from the Alexandria database"}, "ground_state": {"method": "r²SCAN+rVV10", "program": "our DFT code", "energy_above_hull_meV_per_atom": 40, "magnetic_order": "none"}, "notes_on_the_results": {"notes": ["Part of In 5p lies far down, among the s bands, which pull its lower mark down to −14.9 eV, and can pull its centre too, which comes out at −7.71 eV, so neither is given as a value.", "Part of Ge 4p lies far down, among the s bands, which pull its lower mark down to −14.7 eV, and can pull its centre too, which comes out at −4.36 eV, so neither is given as a value."]}, "run_times": {"this_property": ["Our DFT code, r²SCAN+rVV10 single point with density of states (12 atoms, 80 k-points, 560-point k-mesh for the density of states): 42 s on 16 vCPUs (Intel Xeon)."]}}